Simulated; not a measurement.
{"formula": "BaF3", "space_group": "Pmmn", "property": "magnetocrystalline anisotropy and orbital moments", "method": {"name": "r²SCAN with spin–orbit coupling, by second variation with a local stand-in for r²SCAN's exchange–correlation kernel in the spins' response", "program": "dft", "known_error": "Our tests hardly cover such a crystal, and so don't give its error."}, "notes": ["Orbital moments are means over a site's atoms, within atomic spheres, in second variation, and positive where parallel to the atom's spin.", "The finest k-mesh has 288 points, with 149 empty bands and a smearing of 0.05 eV.", "The anisotropy is for 0 K, and includes the dipolar energy. We haven't tested the orbital moments against measurements.", "The remaining notes are on the crystal's structure and ground state.", "Where the moments lie on non-metals, the gap in r²SCAN can be far narrower than a hybrid functional's.", "r²SCAN can choose the wrong magnetic order, or give one to a crystal that really has none."], "caution": "Some of these results are doubtful; see the notes after them.", "values": {"anisotropy_constant_MJ_per_m3": 0.036, "anisotropy_energy_meV_per_magnetic_atom": 0.0074, "easy_axis": "[0.05 1 0]", "hard_axis": "c", "direction_is_clear_of_the_known_error": false, "orbital_moments_μB": {"spins along [0.05 1 0]": {"F2": 0.0}, "spins along [1 −0.04 0]": {"F2": 0.004}}}, "structure": {"origin_choice": 2, "cell": {"a": 4.476, "b": 4.6, "c": 6.48}, "sites": [["Ba", "2a", 0.25, 0.25, 0.219], ["F", "2b", 0.25, 0.75, 0.0276], ["F", "4e", 0.25, 0.0398, 0.6299]], "relaxed_in": "r²SCAN", "starting_structure": "a calculated one from the Alexandria database"}, "ground_state": {"method": "r²SCAN", "program": "dft", "energy_above_hull_meV_per_atom": 13, "magnetic_order": "antiferromagnetic"}, "notes_on_the_results": {"notes": ["In the calculated order, spins are parallel out to 1.93 Å, and opposed in all of the F2–F2 pairs at 2.67 Å and in half at 2.82 Å. An element's sites are numbered as they come in the structure. The real crystal's pattern can be another.", "These values may be far off, even in sign, since it is an insulator in which F's moment isn't that of a d shell.", "Spin–orbit coupling is added to the collinear state by second variation. In r²SCAN the spin moments within atomic spheres are F2 ±0.46 μB. Without spin–orbit coupling, and on a rough k-mesh, the gap is about 1.9 eV.", "The easiest direction comes out as [0.05 1 0]. Spins along [1 −0.04 0] cost 0.0074 meV per magnetic atom more, and along c, the hardest, 0.0077. The barrier between the first two is K = 0.0357 MJ/m³. K is less than semilocal functionals usually miss by in an insulator, so which direction is easier isn't settled. The order has less symmetry than the crystal, and these directions are for one of its domains.", "In meV per magnetic atom, the energy along [1 −0.04 0] less that along [0.05 1 0] is made of +0.0053 from spin–orbit coupling in second variation and +0.0021 from the dipolar fields of every atom's moment, an anion's too (without a sample's shape). Half the change in each element's spin–orbit energy is Ba +0.0003, F +0.0050. That splits what two elements cause together equally between them, and would add up to the first part if second order were exact.", "The remaining notes are on the crystal's structure and ground state.", "Learned potentials relaxed some other structures of this formula and put them higher, and DFT didn't calculate them, so one may still be lower."]}, "run_times": {"this_property": ["r²SCAN single point with force-theorem magnetic anisotropy, 2 runs (16 atoms, 36 k-points, spin-polarised): 20 s and 71 s (288-point k-mesh for the non-self-consistent bands) on 16 vCPUs (AMD EPYC).", "pymatgen, Ewald sums of magnetic dipoles: 1 s on 4 vCPUs (AMD EPYC).", "Together these used 24 vCPU-minutes."]}}